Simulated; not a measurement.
{"title": "A matched pair for the selective deposition of Ru: Ru(cymene)(chd), with no inhibitor, on Ru(0001) and on SiO₂", "precursor": "Ru(cymene)(chd) [(1,3-cyclohexadiene)(p-cymene)ruthenium]", "co-reactant": "H₂ [hydrogen]", "series": ["Selective deposition: Ru(cymene)(chd) [(1,3-cyclohexadiene)(p-cymene)ruthenium], with no inhibitor, on two surfaces. The first is each member in turn, and the second is amorphous SiO₂ with 4.1 OH per nm²", "Selective deposition: each precursor, with no inhibitor, on two surfaces. The first is bare Ru(0001), and the second is amorphous SiO₂ with 4.1 OH per nm²", "Selective deposition: Ru(cymene)(chd) [(1,3-cyclohexadiene)(p-cymene)ruthenium], with no inhibitor, on two surfaces. The first is bare Ru(0001), and the second is each member in turn"], "method": "Plane-wave PAW DFT, on periodic slabs. Learned potentials quenched any glass and proposed the poses and paths, and r²SCAN+rVV10 refined the lowest, so it gives the structures, bond lengths and charges. The other functionals' energies are single points on those structures, with hybrids only where the slab has a gap. A lower pose or path may exist, and only a few sorts of first reaction were searched.", "known_errors": "Such calculations failed our test of whether they predict a measured selectivity. A kinetic rule, which we fixed beforehand, turned their energies into a call of growth on one surface, on the other, or with no selectivity. It was right for 22 of 50 published cases (44%), where always saying “no selectivity” is right for 25. Of the 25 selective cases it got 6 and had 3 backwards, and it called 9 of the other 25 selective. Where all the functionals agreed it was right for 19 of 38. On 24 further cases it got 11, as does that same guess. This tests the slabs, the energies and that rule together, and says nothing of any one energy's accuracy. The simpler comparisons of rates that are given here weren't tested themselves, and neither they nor the methods' agreement should be read as a forecast of whether or where a film grows. Each surface is one small, ideal patch, which is taken to stay as it is. A rate is that of the most reactive site that was found, however scarce, so a face with few such sites can seem as reactive as one with many. Steps, grain boundaries, dirt, later reactions, the precursor's decomposition in the gas and the growth of nuclei are left out, so a ratio of first steps' rates isn't a film's selectivity. This method's transition states missed our check against measurements: r²SCAN+rVV10 put 18 of 19, mostly of small molecules on silicon and metals, lower against the gas than experiments do, and was off by 0.38 eV on average (76% of their mean size, or 3.7 decades in a rate at 250 °C), and rev-vdW-DF2 by 0.30 eV (59%). A second check judged r²SCAN+rVV10's mean errors by pass marks that we fixed beforehand. Its measurements are mostly of small molecules, and its desorptions mostly of weakly bound ones, near 200 K. The 55 free-energy barriers to desorption from metals were 22% off, mostly too high, which passes, but is no better than guessing one value for all (rev-vdW-DF2 was 30% off, mostly too low, and misses). Without Au and Ag r²SCAN+rVV10's error is 32%, which would miss. The 31 on bare oxides and graphite were 18% off, which passes (rev-vdW-DF2 was 29% off, and misses). The 20 prefactors of desorption were 1.5 decades off, mostly too high, which only just passes, but is no better than guessing one value for all. The 16 free-energy barriers to a first reaction on metals were 26% off, mostly too low, which misses (rev-vdW-DF2 was 26% off, mostly too low, and misses). The 14 free-energy barriers to a layer's decomposition on metals were 51% off, mostly too high, which misses, and is no better than guessing one value for all (rev-vdW-DF2 was 50% off, and misses). The worst was four times too high, in a perfect layer that left its fragments no free site, and 3 more layers gave no value. The 10 chances that a precursor reacts at a collision were 4.2 decades off, too high in 8, which misses, and is no better than guessing one value for all (rev-vdW-DF2 was 4.0 decades off, too high in 8, and misses). About half of those references are our estimates from the dose that saturates a face, whereas the calculation is for its best site. The 12 chances that H₂ or CH₄ reacts at a collision with a metal were 1.6 decades off, too high in 12, which passes (rev-vdW-DF2 was 1.0 decades off, too high in 10, and passes). The 43 full layers' densities were 27% off, which misses. On metals the outcome was right for 42 of 43 molecules that react on heating, and 18 of 27 that leave whole, which misses. Another 5 of its slowest cases hadn't ended. No rate was checked for a precursor of Mo, Ru or Hf, on a native oxide, or for any precursor on a layer. The SiO₂ slab isn't in its lowest form. The values here count from the slab as it was prepared, unless they say otherwise.", "definitions": "Energies are electronic ones, in eV, with no zero-point term. A binding energy, a top and a reaction energy count from the surface and the molecule apart, and are negative where they lie lower. A reaction's top is its highest saddle, or what stands in for one, and its products may lie higher still. Its barrier is that top above the whole molecule's bound state, as it's given. No barrier was searched between that state and the gas or a path's start, so the desorption barrier is taken as the binding's size. A reaction's values are those of the site where its path was followed, and its product may lie lower at another. A table of the fastest reaction's rates takes each method's own fastest at each temperature. A star marks what is bound to the surface, and ·H a molecule or ligand that has taken up a hydrogen.", "rates": {"about": "Rates are by transition-state theory, from each named method's energies on r²SCAN+rVV10's structures, with a value for each temperature. The spread is the range of the methods' logarithms. rev-vdW-DF2 and optB88-vdW are close kin, so their agreement shows little. Gases are ideal, with their translation, rigid rotation, symmetry number and spin. Calculated vibrations are r²SCAN+rVV10's harmonic ones, of the whole molecule and of the surface's light atoms that it engages. A small imaginary one counts as real, and any under 50 cm⁻¹ is raised to that. Estimated vibrations come from a rule of ours, which turns a gas's rigid motions into soft vibrations and is fitted to calculated ones, so their prefactors are only typical ones. On 919 calculated states, most of them outside that fit, it misses the free energy's thermal part by 12% on average (about 13-fold in a rate at 280 °C), and by far more with bulky ligands, so it's shifted to match a like calculated state where there is one. Where H₂ meets a precursor's fragment, the estimate for a top or an added product is instead the median of the like calculated ones, which misses those by 7% on average. Every site is taken to cover 0.2 nm², to match the calculated one, to ignore its neighbours and to trap each molecule that strikes it while it's empty. Desorption follows from that by detailed balance. “At once” marks a constant over kT/h, about 10¹³ s⁻¹, where this theory fails and no spread is given. A reaction's rate is how fast an unreacted site is converted for good, if that were its only reaction. A product can fall back until its by-product leaves, or until a further step uses it up, which is assumed to take a second. Only the time that a site spends unreacted is counted, so a rate can exceed that step's. An H atom that splits off an arriving molecule on a metal is assumed not to return. The rate includes the wait for a molecule, so it can't exceed the collisions, and methods that all reach that limit may still differ on the barrier. Tunnelling, other conformers and a weakly bound molecule's free gliding are left out, so the spread isn't the whole error. These are single steps on an ideal face, and not rates of growth.", "celsius": [150, 250, 350], "pressures_Pa": {"precursor": 10, "co-reactant": 100}}, "surfaces": {"Ru(0001)": {"is": "bare Ru(0001)", "work_function_eV": {"r²SCAN+rVV10": 5.15}}, "SiO₂": {"is": "amorphous SiO₂ with 4.1 OH per nm²", "note": "This is one patch of 1.5 nm² of one glass, whose sites differ from each other and from other patches'. It has strained small rings, and hollows about 5 Å deep.", "slab's_band_edges_from_the_vacuum_eV": {"r²SCAN+rVV10": {"highest_filled": -8.15, "lowest_empty": -1.93}, "HSE06-D3(BJ)": {"highest_filled": -9.09, "lowest_empty": -1.75}}}}, "precursor_on_the_clean_surfaces": {"SiO₂": {"cell": "1.45 nm², 101 atoms before the gas, 1×1 k-points and 540 eV", "whole_molecule": {"held_by": "no bond or hydrogen bond, going by distances", "shortest_distances_Å": {"its Ru to the face's H": 2.72}, "its_most_stretched_bond": "Ru–C, by 3%", "bader_charge_of_the_bound_molecule_e": 0.1, "binding_energy_eV": {"r²SCAN+rVV10": -1.28, "rev-vdW-DF2": -1.12, "optB88-vdW": -1.56, "HSE06-D3(BJ)": -1.37, "ωB97M-V": -1.41, "spread": "0.44 eV (34%)"}, "vibrations": "calculated", "desorption": {"log10_prefactor_per_second_at_250_C": 19.0, "log10_rate_constant_per_second": {"r²SCAN+rVV10": [5.4, 8.0, 9.8], "rev-vdW-DF2": [7.2, 9.5, 11.0], "optB88-vdW": [2.0, 5.2, 7.4], "HSE06-D3(BJ)": [4.3, 7.1, 9.0], "ωB97M-V": [3.8, 6.8, 8.7], "spread": [5.2, 4.3, 3.6]}}}, "fastest_reaction_by_r²SCAN+rVV10_at_250_C": {"equation": "O–H* + Ru(cymene)(chd) → O–Ru(cymene)(chd·H)*", "doubts": ["Some of these results are doubtful; see the notes after them."], "sort": "addition of the face's O–H to its chd ligand and its Ru", "lengths_at_its_top_Å": {"O–H, parting": 2.16, "H–C, forming": 1.1, "Ru–O, forming": 3.05}, "bader_charge_of_the_gas's_atoms_at_its_end_e": 0.79, "vibrations": "calculated", "log10_prefactor_per_second_at_250_C": 12.0, "notes_on_the_results": {"doubts": ["By r²SCAN+rVV10 at 250 °C its product mostly falls back, so its rate rests on the assumed further step, and would be higher if that is quicker.", "Its saddle is very loose, or another motion's."]}}, "other_reactions": [{"equation": "O–H* + Ru(cymene)(chd) → O–Ru(chd)(cymene·H)*", "doubts": ["Some of these results are doubtful; see the notes after them."], "notes_on_the_results": {"doubts": ["At 250 °C its product mostly falls back.", "A path with a saddle 0.20 eV lower was passed over, for its poorer product or its other stages.", "Its reaction energy is that of a lower form of the product, to which no way was calculated."]}}, {"equation": "Ru(cymene)(chd) → Ru(cymene)* + chd, with further changes of bonds", "doubts": ["Some of these results are doubtful; see the notes after them."], "notes_on_the_results": {"doubts": ["Its saddle is very loose, or another motion's.", "Bonds other than its own changed too, and the energies include that."]}}]}}, "co_reactant_on_the_clean_surface": {"Ru(0001)": {"cell": "1.01 nm², 64 atoms before the gas, 3×3 k-points and 510 eV", "doubts": ["Some of these results are doubtful; see the notes after them."], "whole_molecule": {"held_by": "2 bonds between its H and the face's Ru", "shortest_distances_Å": {"its H to the face's Ru": 1.7}, "its_most_stretched_bond": "H–H, by 28%", "bader_charge_of_the_bound_molecule_e": -0.07, "binding_energy_eV": {"r²SCAN+rVV10": -0.68, "rev-vdW-DF2": -0.51, "optB88-vdW": -0.43, "spread": "0.25 eV (37%)"}, "vibrations": "calculated", "desorption": {"log10_prefactor_per_second_at_250_C": 14.7, "log10_rate_constant_per_second": {"r²SCAN+rVV10": [7.1, 8.5, 9.5], "rev-vdW-DF2": [9.1, 10.2, 10.9], "optB88-vdW": [10.1, 11.0, 11.6], "spread": [3.0, 2.5, 2.1]}}}, "fastest_reaction_by_r²SCAN+rVV10_at_250_C": {"equation": "H₂ → H* + H*", "doubts": ["Some of these results are doubtful; see the notes after them."], "sort": "scission of its H–H bond", "lengths_at_its_top_Å": {"H–H, parting": 1.17}, "bader_charge_of_the_gas's_atoms_at_its_end_e": -0.56, "barrier_eV": {"r²SCAN+rVV10": 0.02, "rev-vdW-DF2": 0.03, "optB88-vdW": 0.04, "spread": "0.02 eV"}, "top_eV": {"r²SCAN+rVV10": -0.66, "rev-vdW-DF2": -0.48, "optB88-vdW": -0.38, "spread": "0.28 eV (42%)"}, "reaction_energy_eV": {"r²SCAN+rVV10": -1.38, "rev-vdW-DF2": -1.17, "optB88-vdW": -1.04, "spread": "0.34 eV (25%)"}, "vibrations": "calculated", "notes_on_the_results": {"doubts": ["By r²SCAN+rVV10 at 250 °C its H could return within a second, so its rate holds only if that H is carried off."]}}, "log10_rate_of_the_fastest_reaction_per_site_per_second": {"r²SCAN+rVV10": [6.3, 6.2, 6.2], "rev-vdW-DF2": [6.3, 6.2, 6.2], "optB88-vdW": [6.3, 6.2, 6.2], "spread": [0.0, 0.0, 0.0]}, "notes_on_the_results": {"doubts": ["The bound molecule has a bond far longer than in the gas (H–H, by 28%), so it's only loosely called whole."]}}}, "comparison": {"about": "These are calculated steps on ideal slabs, and no forecast of whether or where a film grows, even where the methods agree. A rule that we built on such steps called 22 of 50 published cases of selective deposition rightly (44%), where always saying “no selectivity” gets 25. What follows comes from the same states as the rates above. The precursor's uptake is how often an empty site gains it for at least a second. Where the bound molecule stays that long, every collision is assumed to count, less any that a calculated saddle before that state turns back. Otherwise it's the collisions times the chance of its likeliest reaction that leaves its central atom there. It has a range where a product can fall back or carry that atom off, or where the whole molecule, if it ignored its neighbours, would fill most sites but leaves within a second, as the further step that uses that state up takes a second or no time. Where r²SCAN+rVV10 has a by-product leave within that second, its calculated exit is the further step, and gives no range.", "log10_of_the_precursor's_uptake_on_Ru(0001)_over_that_on_SiO₂": {"r²SCAN+rVV10": ["1.3 to 7.1", "2.3 to 9.6", "3.1 to 9.4"], "rev-vdW-DF2": ["3.1 to 9.8", "3.9 to 11.0", "4.4 to 10.2"], "optB88-vdW": ["0.0 to 4.1", "0.0 to 6.6", "0.4 to 6.4"], "spread": [5.7, 4.4, 4.0]}, "at_250_C": "By r²SCAN+rVV10, on Ru(0001) the precursor binds by 3.4 eV and stays, and is assumed to be taken up at every collision, which is an upper limit, as any barrier on its way in is left out. On Ru(0001) its bound state already has a bond far longer than in the gas, and so is partly reacted. On SiO₂ the precursor is taken up by reacting (O–H* + Ru(cymene)(chd) → O–Ru(cymene)(chd·H)*), at about 10^-5 s⁻¹, or at about 10^2 s⁻¹ if that product, which can fall back, is used up at once. On SiO₂ that reaction may have an easier way than the one that is given, so the rate may be too low. Its calculated uptake is at least tenfold faster on Ru(0001) by r²SCAN+rVV10 and rev-vdW-DF2, but left undecided between the two by optB88-vdW."}}